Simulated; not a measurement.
{"formula": "C12H24INaO6", "space_group": "R-3", "property": "dielectric response", "method": {"name": "r²SCAN perturbation theory for the field, and r²SCAN+rVV10 finite displacements for the vibrations, at 0 K", "program": "dft", "known_error": "In our tests against measurements, in r²SCAN, electronic permittivities of main-group and closed-shell compounds were typically 4% too high (65 crystals), but no tested crystal was molecular or hydrogen-bonded."}, "notes": ["Harmonic stretches of bonds to H lie several per cent above the real ones.", "The indices and the reflectance, at normal incidence, hold well below the gap and above the vibrations, and the polarisability is by Clausius and Mossotti's relation. A single permittivity is a mean over directions, and the single index and the reflectance follow from the mean electronic permittivity. The principal indices are listed lowest first, and the birefringence is their spread.", "Tensors have x along a and y in the plane of a and b, and a Born tensor is that of the atom at its site's listed position, with a row for each direction of the field. An element's sites are numbered in the structure's order.", "The listed frequencies are harmonic, at Γ and transverse, with each degenerate set given once. Stability away from Γ wasn't calculated.", "The values leave out spin–orbit coupling.", "The remaining notes are on the crystal's structure and ground state.", "The gap in r²SCAN+rVV10 is typically 20 to 30% too narrow, by our tests.", "With spin–orbit coupling a gap in r²SCAN+rVV10 is usually too narrow, so it needn't be nearer the real one than the gap without."], "caution": "Some of these results are doubtful; see the notes after them.", "values": {"static_permittivity": null, "electronic_permittivity": 2.51, "ionic_permittivity": null, "refractive_index": 1.59, "principal_refractive_indices": [1.575, 1.575, 1.608], "birefringence": 0.034, "reflectance_below_the_gap": 0.051, "electronic_polarisability_Å3_per_formula_unit": 32.1, "static_permittivity_tensor": null, "electronic_permittivity_tensor": [[2.48, 0, 0], [0, 2.48, 0], [0, 0, 2.59]], "born_charges_e": [{"site": "Na", "mean": 1.14, "tensor": [[1.18, 0.01, 0], [-0.01, 1.18, 0], [0, 0, 1.05]]}, {"site": "H1", "mean": 0.04, "tensor": [[0.08, 0.02, 0.04], [0.03, 0.15, 0], [-0.01, -0.06, -0.09]]}, {"site": "H2", "mean": 0.03, "tensor": [[0.09, 0, -0.04], [0.01, -0.09, -0.03], [-0.05, -0.08, 0.1]]}, {"site": "H3", "mean": -0.03, "tensor": [[-0.09, 0.11, 0.05], [0.03, 0.03, -0.04], [-0.05, 0.01, -0.01]]}, {"site": "H4", "mean": -0.04, "tensor": [[-0.13, -0.16, 0.02], [-0.08, -0.08, 0.03], [-0.09, -0.03, 0.08]]}, {"site": "C1", "mean": 0.5, "tensor": [[0.71, 0.2, -0.2], [0.12, 0.46, -0.11], [-0.37, -0.18, 0.35]]}, {"site": "C2", "mean": 0.54, "tensor": [[0.41, -0.1, 0.21], [-0.07, 0.28, 0.12], [0.23, -0.13, 0.92]]}, {"site": "O", "mean": -1.04, "tensor": [[-0.69, -0.08, -0.12], [-0.07, -1.12, -0.22], [-0.12, -0.17, -1.31]]}, {"site": "I", "mean": -1.21, "tensor": [[-1.19, -0.02, 0], [0.02, -1.19, 0], [0, 0, -1.27]]}], "infrared_active_frequencies_cm-1": [33, 58, 75, 93, 113, 120, 236, 246, 302, 309, 310, 324, 624, 626, 876, 877, 899, 900, 1060, 1065, 1081, 1092, 1108, 1110, 1264, 1266, 1315, 1316, 1386, 1388, 1389, 1397, 1463, 1464, 1477, 1493, 2964, 2967, 2984, 2987, 3104, 3105, 3117, 3117], "permittivity_that_each_adds": null, "other_optical_frequencies_cm-1": [88, 96, 107, 127, 142, 150, 447, 459, 460, 464, 494, 497, 847, 851, 864, 867, 1014, 1023, 1085, 1088, 1139, 1144, 1233, 1234, 1320, 1328, 1346, 1350, 1406, 1419, 1464, 1467, 1486, 1495, 2969, 2971, 2980, 2985, 3105, 3105, 3117, 3118], "highest_polar_longitudinal_frequency_cm-1": 3118}, "structure": {"cell": {"a": 10.627, "c": 12.274}, "sites": [["Na", "3a", 0, 0, 0], ["H", "18f", -0.0008, 0.4863, 0.305], ["H", "18f", 0.0159, 0.8857, 0.2509], ["H", "18f", 0.0315, 0.7316, 0.2143], ["H", "18f", 0.0216, 0.7528, 0.7202], ["C", "18f", 0.0149, 0.5262, 0.3885], ["C", "18f", 0.0411, 0.2225, 0.7852], ["O", "18f", 0.0769, 0.2079, 0.8951], ["I", "3b", 0, 0, 0.5]], "relaxed_in": "r²SCAN+rVV10", "starting_structure": "a measured one from the Crystallography Open Database"}, "ground_state": {"method": "r²SCAN+rVV10", "program": "dft", "energy_above_hull_meV_per_atom": 199, "magnetic_order": "none"}, "notes_on_the_results": {"notes": ["The static permittivity is too unsure to count as a result. It rests on a polar vibration so soft, at 33 cm⁻¹, that a small error in the forces would change it by more than a fifth. As calculated, the static permittivity would be 4.65 in the plane of a and b and 3.65 along c, with a mean of 4.32. The polar vibrations' mean frequency, weighted by what each adds and taken over inverse squares, is only roughly 39 cm⁻¹.", "The lowest optical vibration's kinetic energy is 64% I, 18% C and 12% O, and the highest one's 91% H.", "The structure's symmetry forbids piezoelectricity.", "The remaining notes are on the crystal's structure and ground state.", "Its volume ends 5% smaller than in the measured structure from which it began."]}, "run_times": {"this_property": ["r²SCAN+rVV10 finite-difference Γ-point phonons with their ground state (44 atoms, 3×3×3 k-mesh): 3.0 min on 16 vCPUs (AMD EPYC).", "r²SCAN DFPT permittivity and Born charges with their ground state (44 atoms, 3×3×3 k-mesh, further k-points of its own for the field's response): 15 s on 16 vCPUs (AMD EPYC).", "Together these used 52 vCPU-minutes."]}}